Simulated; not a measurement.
{"formula": "K2Mn3S4", "space_group": "P2/c", "property": "relaxed structure and formation energy", "method": {"name": "r²SCAN", "program": "dft", "known_error": "On compounds other than oxides and halides in our tests, it missed measured formation enthalpies by 0.06 eV per atom and volumes by 1.6% on average. Its competing phases and elements may have used one too. Put on one zero, their energies agreed within 0.13 meV per atom in nine of ten, but about one magnetic run in fifty ended in another state."}, "notes": ["A learned potential took the relaxation's first steps, and DFT finished it. No distortion of lower symmetry was looked for, except any that an order of spins or orbitals brings, so the crystal may be unstable against one.", "The hull is built from a list of measured and predicted phases of these elements, in the same method. Most of those were relaxed by a learned potential and then loosely by DFT, which in a few left the potential's cell as it was.", "In our tests the cohesive energies of 22 transition metals missed by 0.4 eV per atom on average, and a compound carries its elements' errors in proportion.", "A label such as K1 counts that element's sites, in the structure's order.", "The formation energy is relative to bcc K, antiferromagnetic δ-Mn (lower in r²SCAN than its usual form) and orthorhombic S₈.", "r²SCAN can choose the wrong magnetic order, or give one to a crystal that really has none."], "caution": "Some of these results are doubtful; see the notes after them.", "structure": {"cell": {"a": 7.211, "b": 5.718, "c": 11.077, "beta": 112.48}, "sites": [["K", "2a", 0, 0, 0], ["K", "2e", 0, 0.4872, 0.25], ["Mn", "2f", 0.5, 0.7504, 0.25], ["Mn", "4g", 0.4994, 0.2499, 0.0134], ["S", "4g", 0.291, 0.0236, 0.8307], ["S", "4g", 0.2912, 0.4756, 0.5653]], "relaxed_in": "r²SCAN", "before_relaxation": {"source": "a calculated one from the Materials Project", "space_group": "P2/c", "cell": {"a": 7.271, "b": 5.99, "c": 11.054, "beta": 112.29}, "sites": [["K", "2a", 0, 0, 0], ["K", "2e", 0, 0.4953, 0.25], ["Mn", "2f", 0.5, 0.7511, 0.25], ["Mn", "4g", 0.4991, 0.2501, 0.0302], ["S", "4g", 0.2887, 0.0318, 0.8317], ["S", "4g", 0.2885, 0.4661, 0.5627]]}}, "values": {"formation_energy_eV_per_atom": -1.301, "energy_above_hull_meV_per_atom": 0, "cohesive_energy_eV_per_atom": 3.88, "band_gap_eV": 2.13, "gap_is_direct": false, "least_direct_gap_eV": 2.25, "density_g_per_cm3": 2.92, "volume_Å3_per_atom": 23.45, "magnetic_order": "antiferromagnetic", "kind_of_order_is_decided_in_this_method": true, "net_moment_μB_per_formula_unit": 0.0, "dimensions_of_bonding": 3, "is_polar": false, "nearest_neighbours_Å": {"Mn–S": 2.39, "K–S": 3.31}, "neighbours": {"K1": "8 S at 3.31 to 3.57 Å [KS₈ cube]", "K2": "8 S at 3.32 to 3.51 Å [KS₈ cube]", "Mn1": "4 S at 2.40 Å and 2 Mn at 2.92 Å [MnS₄ tetrahedron, angles 105 to 115°]", "Mn2": "4 S at 2.39 Å and 3 Mn (1 at 2.87, 1 at 2.88 and 1 at 2.92 Å) [MnS₄ tetrahedron, angles 105 to 123°]", "S1": "3 Mn (2 at 2.39 and 1 at 2.40 Å) and 4 K at 3.31 to 3.51 Å", "S2": "3 Mn (2 at 2.39 and 1 at 2.40 Å) and 4 K at 3.32 to 3.57 Å"}, "shortest_distances_of_other_pairs_Å": {"K–Mn": 3.81, "K–K": 3.93}, "lowest_mixture_of_other_formulas": [{"formula": "K2Mn2S3", "space_group": "C2/c", "share_of_atoms": 0.778, "formation_energy_eV_per_atom": -1.291, "structure_is_by_analogy": true}, {"formula": "MnS", "space_group": "F-43m", "share_of_atoms": 0.222, "formation_energy_eV_per_atom": -1.12, "structure_is_from": "the Materials Project"}], "energy_above_that_mixture_meV_per_atom": -48}, "measured": ["Measured on K2Mn3S4 (orthorhombic): density 2.85 g/cm³ (single crystal, pycnometry).", "Measured on K2Mn3S4 (orthorhombic): density 2.83 g/cm³ (single crystal, X-ray)."], "notes_on_the_results": {"notes": ["Through its 4 S, Mn1 shares edges with 2 Mn, and corners with 4 Mn (Mn–S–Mn 108°). Through its 4 S, Mn2 shares edges with 3 Mn, and corners with 2 Mn (Mn–S–Mn 108°). That count leaves out K.", "The MnS in the mixture lies 45 meV per atom below its usual form, which is in space group Fm-3m (COD 9008675).", "Another structure of this formula, one built by analogy with a form of Cs₂Mn₃S₄, in space group Ibam, is level with the crystal, and has nearly the same volume.", "The band gap is indirect, from the zone-boundary point k = (0.5, 0.5, 0) to Γ. The least direct gap lies at Γ. Here k is in the reciprocal axes of the conventional cell.", "Without a U, the gap in r²SCAN of a compound with moments on an open d shell can be several times too narrow."]}, "run_times": {"relaxation_and_ground_state": ["r²SCAN single point, 11 runs (18 atoms, spin-polarised): from 18 s to 26 s (both of those: 18 k-points, light settings) on 4 vCPUs (AMD EPYC), summing to 4.0 min.", "r²SCAN single point, 32 runs (spin-polarised): from 8 s (36 atoms, 9 k-points, light settings) to 23 s (36 atoms, 48 k-points, light settings) on 16 vCPUs (AMD EPYC), summing to 6.9 min.", "r²SCAN relaxation, 5 runs (spin-polarised): from 17 s (18 atoms, 24 k-points, 5 steps) to 30 s (36 atoms, 12 k-points, 7 steps) on 16 vCPUs (AMD EPYC), summing to 1.9 min.", "r²SCAN single point with band energies, 2 runs (18 atoms, 96 k-points, spin-polarised): 40 s (bands at 23 k-points) and 56 s (bands at 64 k-points) on 16 vCPUs (AMD EPYC).", "Together these used 3.0 vCPU-hours."]}}